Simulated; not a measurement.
{"formula": "BeInPO4", "space_group": "Pna2_1", "property": "refractive index and optical absorption", "method": {"name": "r²SCAN by independent particles, moved to HSE06's gap, without excitons, local fields, phonons or spin–orbit coupling", "program": "dft", "known_error": "In our tests on 54 crystals with direct gaps over 1.2 eV, it missed the refractive index measured below the gap by 3% on average, while Abbe numbers were about a quarter too high, and absorption near the edge was often only half the measured."}, "notes": ["Local fields, which are strong in a molecule or a molecular ion, would lower the index most along its bonds, and can halve the birefringence.", "The onsets share the error of HSE06's gap. In our tests on 31 oxides and halides of Zn, Cd, Ga, In, Ge, Sn or Sb, HSE06's gap was nearly always narrower than the measured one, by 0.55 eV on average.", "Coordinates of k are in the reciprocal axes of the conventional cell.", "The remaining notes are on the crystal's structure and ground state.", "The gap in r²SCAN is typically 20 to 30% too narrow, by our tests."], "structure": {"cell": {"a": 9.516, "b": 7.904, "c": 4.762}, "sites": [["Be", "4a", 0.1438, 0.1156, 0], ["In", "4a", 0.0565, 0.3644, 0.4792], ["P", "4a", 0.165, 0.9156, 0.5029], ["O", "4a", 0.0198, 0.8363, 0.5511], ["O", "4a", 0.1785, 0.0804, 0.6742], ["O", "4a", 0.1894, 0.9552, 0.1909], ["O", "4a", 0.2225, 0.2895, 0.1038]], "relaxed_in": "r²SCAN", "starting_structure": "a guess, made by putting other elements into another crystal's structure, and relaxing or resizing it with learned potentials"}, "values": {"refractive_index_at_long_wavelengths": 1.99, "electronic_permittivity": 3.95, "refractive_index_at_589_nm": 2.09, "refractive_index_at_589_nm_by_polarisation": {"along a": 1.93, "along b": 2.07, "along c": 2.25}, "birefringence_at_long_wavelengths": 0.223, "birefringence_at_589_nm": 0.319, "abbe_number": 13, "onset_of_direct_absorption_at_1_per_μm_eV": 3.69, "onset_above_band_gap_eV": 0.49, "onset_of_direct_absorption_at_10_per_μm_eV": 3.78, "direct_absorption_at_589_nm_per_μm": 0, "efficiency_of_an_ideal_solar_cell_0.5_μm_thick_by_direct_absorption_percent": 0.5}, "ground_state": {"method": "r²SCAN", "program": "dft", "energy_above_hull_meV_per_atom": 0, "magnetic_order": "none"}, "notes_on_the_results": {"notes": ["Every transition is moved up by 0.49 eV, which makes the least direct gap 3.60 eV, as in HSE06. The band gap in HSE06 is 3.21 eV, and without phonons nothing is absorbed between the two.", "The transition across r²SCAN's least direct gap, at a point near k = (0.5, 0.5, 0.19), is forbidden or nearly so: its Kane energy 2|p|²/m is under 0.01 eV. The first transition at that point whose mean Kane energy is 1 eV or more lies 0.11 eV higher.", "Some polarisation reaches 1 per μm at 3.68 eV, and at 3.78 eV all of them do, a spread of 0.10 eV. By axis, it is first reached at 3.78 eV along a, 3.72 eV along b and 3.68 eV along c.", "Up to 11 eV, the mean ε₂, smoothed by 0.1 eV, has peaks of 5.5 at 4.3 eV, 4.8 at 4.8 eV, 4.4 at 6.6 eV and 1.6 at 8.7 eV."]}, "run_times": {"this_property": ["HSE06 single point with band energies (28 atoms, 45 k-points, bands at 8 k-points): 76 s on 16 vCPUs (Intel Xeon).", "r²SCAN single point with independent-particle optics (28 atoms, 54 k-points, 168 bands, k·p interpolation between the k-points): 2.3 min on 4 vCPUs (Intel Xeon).", "r²SCAN single point with independent-particle optics (28 atoms, 54 k-points, 1 k-point for the optics, 43 empty bands): 60 s on 4 vCPUs (Intel Xeon).", "Together these used 33 vCPU-minutes."]}}